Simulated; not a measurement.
{"formula": "Zr8FeRh3", "space_group": "C222", "property": "magnetic ground state among collinear orders", "method": {"name": "r²SCAN", "program": "dft", "known_error": "On metals of V to Ni other than oxides and halides in our tests, it told rightly whether a magnet has a net moment or is an antiferromagnet in 82 of 96, made strong magnets' net moments 14% too large on average, and gave moments to 13 of 22 that have no magnetic order. Its competing phases and elements may have used any of our builds. Put on one zero, their energies agreed within 0.13 meV per atom in nine of ten, but about one magnetic run in fifty ended in another state."}, "notes": ["The moments are spins alone, and a site's is that within a sphere whose radius is about 0.4 of its atom's shortest bond.", "A label such as Zr1 counts that element's sites, in the structure's order.", "The polarisation is averaged over about 0.1 eV.", "Moments that are too large can reverse the polarisation's sign, as they do in iron.", "r²SCAN puts the magnetic metals Cr, Fe and Co too low in energy beside many of their compounds, so one that has been made can seem unstable, most of all where that element is among its competing phases.", "In our tests r²SCAN made most magnetic metals' net moments too large, a few by over half. A weak moment can be several times too large, and even a large one may not be real."], "caution": "Some of these results are doubtful; see the notes after them.", "structure": {"cell": {"a": 5.547, "b": 9.161, "c": 9.299}, "sites": [["Zr", "4k", 0.25, 0.25, 0.0867], ["Zr", "4k", 0.25, 0.25, 0.4147], ["Zr", "8l", 0.249, 0.0826, 0.7507], ["Fe", "2a", 0, 0, 0], ["Rh", "2b", 0, 0.5, 0], ["Rh", "2c", 0.5, 0, 0.5], ["Rh", "2d", 0, 0, 0.5]], "relaxed_in": "r²SCAN", "starting_structure": "a calculated one, made by putting other elements into a structure from the Materials Project or the Crystallography Open Database and relaxing it with the learned potential PET-OMat"}, "values": {"magnetic_order": "ferromagnetic", "kind_of_order_is_decided_in_this_method": false, "net_moment_μB_per_formula_unit": 2.33, "magnetisation_T": 0.11, "site_moments_μB": {"Zr1": -0.15, "Zr2": 0.08, "Fe": 2.44, "Rh1": 0.05, "Rh3": 0.05}, "spin_polarisation_at_fermi_level_percent": 0, "list_of_orders": [{"order": "parallel spins", "energy_meV_per_magnetic_atom": 0}, {"order": "spins opposed in none of the Fe–Fe pairs at 5.35 Å, none at 5.55 Å and all at 9.30 Å", "energy_meV_per_magnetic_atom": 10.0}, {"order": "spins opposed in half of the Fe–Fe pairs at 5.35 Å, none at 5.55 Å and none at 9.30 Å", "energy_meV_per_magnetic_atom": 16.3}, {"order": "spins opposed in all of the Fe–Fe pairs at 5.35 Å, none at 5.55 Å and none at 9.30 Å", "energy_meV_per_magnetic_atom": 18.0}]}, "ground_state": {"method": "r²SCAN", "program": "dft", "energy_above_hull_meV_per_atom": 37}, "notes_on_the_results": {"notes": ["By their coarse meshes of k-points, the list's energies can be several meV off.", "The magnetic order is undecided, since the lowest states are too close to rank with confidence. One of them has opposed spins and no net moment, and the values are for another.", "This is the lowest state found from eight collinear starts. The list's distances and energies, per Fe, are from rougher runs with fewer k-points, on the structure relaxed from parallel spins. With the two compared states relaxed and with the full k-points, the best other state (spins opposed in half of the pairs at 5.35 Å, all at 5.55 Å and all at 9.30 Å) lies 3.3 meV per Fe higher. The list leaves out further states, from +32 up.", "The best other state, which lay at +32 meV per Fe in the rougher runs, has relaxed into a structure that differs from the ground state's by a strain of up to 2.7% and shifts of up to 0.10 Å. A start with parallel spins that is relaxed from there reaches no clearly lower form."]}}